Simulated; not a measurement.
{"formula": "NaLiPaS3", "space_group": "P2_1/m", "property": "magnetic ordering temperature, exchange couplings and magnons", "method": {"name": "r²SCAN linear response, with a classical Monte Carlo", "program": "The DFT code and UppASD 6.0.2", "known_error": "Our tests had too few crystals with such spins to give its error."}, "notes": ["These values belong to the calculated collinear order, which may well not be the real one, and another order would have others.", "The spins are turned slightly, with all the electrons free to relax, and the energy is mapped on E = −Σ J e·e over pairs of unit vectors, so a positive J favours parallel spins.", "The response is on a k-mesh of 48 points, with 252 empty bands and a smearing of 0.05 eV.", "The Curie–Weiss temperature is much rougher than an ordering temperature, and can have the wrong sign where couplings compete.", "With the same couplings, quantum spins S would have mean-field and Curie–Weiss temperatures (S + 1)/S times as large as these classical ones.", "The remaining notes are on the crystal's structure and ground state.", "Few compounds of Pa have been made, so a missing competing phase is likelier than usual.", "A partly filled 5f shell has several states in r²SCAN, and a calculation can end in one that is up to 0.1 eV per atom above the lowest, with another gap and another ranking of the magnetic orders.", "r²SCAN puts the filled 5f levels of protactinium too high and the empty ones too low, so the real gap may be much wider than r²SCAN's.", "With spin–orbit coupling a gap in r²SCAN is usually too narrow, so it needn't be nearer the real one than the gap without.", "r²SCAN can choose the wrong magnetic order, or give one to a crystal that really has none."], "caution": "Some of these results are doubtful; see the notes after them.", "values": {"neel_temperature_K": null}, "structure": {"cell": {"a": 6.94, "b": 4.089, "c": 9.585, "beta": 93.3}, "sites": [["Na", "2e", 0.0937, 0.25, 0.1812], ["Li", "2e", 0.8066, 0.25, 0.4704], ["Pa", "2e", 0.3998, 0.25, 0.8136], ["S", "2e", 0.0739, 0.25, 0.6616], ["S", "2e", 0.457, 0.25, 0.3312], ["S", "2e", 0.7269, 0.25, 0.008]], "relaxed_in": "r²SCAN", "starting_structure": "a calculated one from the Alexandria database"}, "ground_state": {"method": "r²SCAN", "program": "dft", "energy_above_hull_meV_per_atom": 30, "magnetic_order": "antiferromagnetic"}, "notes_on_the_results": {"notes": ["Because of the f moments of Pa, none of the figures below is given as a value.", "In this calculation it is an insulator. Its spins are Pa 1.00 μB, with what they induce around them. Spin–orbit coupling is left out, and the functional describes the f moments of Pa badly, so what follows may be far from the truth.", "The chief couplings in meV, each with the first atom's number of such neighbours and how their spins lie: Pa–Pa +0.29 (2 at 4.09 Å, opposed), +1.06 (2 at 4.28 Å, half opposed), +0.06 (2 at 6.57 Å, half opposed), +0.10 (2 at 6.94 Å, parallel), +0.10 (1 at 7.19 Å, parallel), +0.04 (1 at 7.19 Å, opposed).", "All of one atom's couplings add up to: Pa −0.27 meV. In such a sum each counts as positive where it favours this order. The model fades them out between 7 and 14 Å, and each sum is of the faded ones, though the chief couplings are given whole. Pairs that the crystal's symmetry relates have different couplings in this order, which no Heisenberg model on a rigid lattice would give. The couplings are therefore averaged, and then add up to: Pa −0.42 meV. In the model, parallel spins lie 1.7 meV per spin below this order, with the structure held.", "Cooled in UppASD, the model ends in another collinear order, 1.7 meV per spin below this order. In that state the Pa–Pa pairs at 4.09 Å that are opposed in this order have a mean cosine of +1.00, and the Pa–Pa pairs at 4.28 Å that are opposed in this order have a mean cosine of +1.00. That is for the averaged couplings. With those that were calculated, a small turn lowers this order's energy markedly, so a canted state or another order may lie lower.", "In a classical Monte Carlo (UppASD) the cooled state orders at 5.0 K, against 12 K in mean field. That state isn't the collinear order that was calculated. Couplings from small turns may not hold so far from the calculated order, so they suggest only that turning some spins would lower it. The Curie–Weiss temperature is +12 K for these classical spins.", "In our tests this response put near neighbours' couplings up to about 4 meV too far in favour of the order that it started from. With couplings as weak as these, that can decide whether the order is stable, and raise its temperature and its magnons' energies and speeds.", "The remaining notes are on the crystal's structure and ground state.", "The crystal's relaxation moved far from the starting structure.", "The ground state's moments on protactinium are the spins alone, without the orbital moments that spin–orbit coupling brings. The real moments on protactinium, and their order, may be quite different, or they may vanish."]}, "run_times": {"this_property": ["r²SCAN single point (24 atoms, 32 k-points, spin-polarised, light settings): 7 s on 16 vCPUs (AMD EPYC).", "r²SCAN single point with exchange couplings (24 atoms, 48 k-points, spin-polarised): 5.5 min on 32 vCPUs (AMD EPYC).", "UppASD, classical Heisenberg Monte Carlo temperature scan with the model's ground state (4 spins and 160 couplings per cell, supercells of some thousands of spins): 40 s on 16 vCPUs (Intel Xeon).", "Together these used 3.1 vCPU-hours."]}}